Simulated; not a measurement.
{"formula": "Sn", "space_group": "Fd-3m", "property": "surface energy and work function", "of": {"face": "(1 0 0)", "termination": "Sn, with Sn at 1.64 Å beneath it as cut"}, "method": {"name": "r²SCAN on a slab", "program": "dft", "known_error": "In our r²SCAN tests, work functions were 0.2 eV too low on average and up to 0.7 (37 faces of 16 crystals), and five elements' mean surface energies within 21% of measurement; compounds' are untested."}, "notes": ["The surface stress is rough: in our test on one face of a metal, it went from 0.8 to 1.9 N/m with the mesh and the thickness.", "The cut breaks 9.3 Sn–Sn (2.84 Å) bonds per nm², for the two new faces together.", "The slab is bare and stoichiometric. A learned potential (PET-OMat) chose its cut and starting positions, from which r²SCAN relaxed it. A reconstruction may have been missed, and no other thickness was tried.", "The values leave out spin–orbit coupling."], "caution": "Some of these results are doubtful; see the notes after them.", "values": {"surface_energy_J_per_m2": 0.64, "work_function_eV": 4.36, "tensile_surface_stress_averaged_over_directions_N_per_m": 0.4, "outer_atoms_move_out_from_slab_middle_A": {"Sn": {"least": -0.72, "greatest": 0.25}}}, "measured": ["Measured on Sn (I41/amd): mean surface energy 0.69 J/m².", "Measured on Sn (I41/amd): mean surface energy 0.68 J/m² (at the melting point).", "Measured on Sn (I41/amd): mean surface energy 0.685 J/m² (solid-vapour, at the melting point).", "Measured on Sn (I41/amd): work function 4.4 eV ((100) face)."], "structure": {"origin_choice": 2, "cell": {"a": 6.566}, "sites": [["Sn", "8a", 0.125, 0.125, 0.125]], "relaxed_in": "r²SCAN", "starting_structure": "a measured one from the Crystallography Open Database", "slab": {"atoms": 20, "thickness_A": 16.4, "surface_cell": {"a": 4.64, "b": 9.29, "gamma": 90.0}}}, "ground_state": {"method": "r²SCAN", "program": "dft", "energy_above_hull_meV_per_atom": 0, "magnetic_order": "none"}, "notes_on_the_results": {"notes": ["Relaxing forms new Sn–Sn bonds of 2.87 Å in place of severed ones, and doubles the face's cell.", "It moves Sn atoms by up to 1.6 Å, so the values are of a face that has rearranged, and may no longer end as it was cut.", "The slab has a gap of 0.19 eV, at whose middle the Fermi level is taken.", "The remaining notes are on the crystal's structure and ground state.", "The ground state's bands, in r²SCAN, touch or overlap only slightly, and that functional can close a real gap."]}, "run_times": {"this_property": ["The learned potential PET-OMat, first guess at the structure, which DFT may not use (2 atoms): 8 s on 4 vCPUs (AMD EPYC).", "The learned potential PET-OMat, screening and relaxations of candidate slabs, 3 runs (at most 112 atoms): from 16 s (1 face) to 75 s (7 faces) on 16 vCPUs (AMD EPYC), summing to 2.1 min.", "r²SCAN relaxation in a fixed cell, 3 runs (cell with vacuum): from 1.8 min (14 atoms, 48 k-points, 4 steps) to 2.3 min (20 atoms, 32 k-points, 5 steps) on 16 vCPUs, summing to 6.2 min.", "r²SCAN relaxation in a fixed cell (8 atoms, 64 k-points, cell with vacuum, 4 steps): 44 s on 4 vCPUs (Intel Xeon).", "r²SCAN single point, 3 runs (cell with vacuum): from 36 s (14 atoms, 108 k-points) to 90 s (20 atoms, 72 k-points) on 16 vCPUs (Intel Xeon), summing to 2.8 min.", "r²SCAN single point, 4 runs: from 9 s (2 atoms, 2,592 k-points) to 71 s (4 atoms, 1,440 k-points) on 4 vCPUs, summing to 2.0 min.", "r²SCAN single point with band energies (20 atoms, 72 k-points, bands at 18 k-points, cell with vacuum): 95 s on 16 vCPUs (Intel Xeon).", "Together these used 3.6 vCPU-hours.", "These runs were for 4 cuts of its faces together."]}}